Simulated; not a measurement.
{"formula": "Hf3Fe2In3", "space_group": "P-62m", "property": "orbital make-up of the electronic states", "method": {"name": "r²SCAN, with Löwdin's projections of the states", "program": "our DFT code", "known_error": "In our tests on 61 crystals, our DFT code and VASP agreed within 0.05 eV on a centre and 1 point on a share nine times in ten, but another choice of orbitals often changes a share by 10 to 60% of itself, and typically moves a centre by 0.1 eV, or by 0.3 for an early metal's d and 0.7 for a metal's p."}, "notes": ["Our DFT code projects the states on free atoms' orbitals, made orthogonal by Löwdin's method, and our own script averages over energy, so counts and shares are approximate.", "A shell's centre is the mean energy of the middle 80% of its filled states, over all its element's atoms, and its marks are the means around their 10% and 90% points. Its count includes its share of the bonds, so a formally empty shell has one too.", "Energies are from the Fermi level, and states are counted down to −12 eV, or −17 for Hf 5d, In 5s and In 5p. A shell may have gaps between its marks, so its centre is a mean and needn't be a level. Weight in a distant band can pull a mark far out, and the centre too.", "Densities of states are of both spins, and are converged to about 5%, except beside narrow peaks and in dips. Those at the Fermi level are averaged over about 0.1 eV, so beside a steep edge they take in its tail.", "The rest of the states lies in shells that aren't named, such as most elements' outer s, or in no orbital, as between the atoms. Most metals' empty p shells aren't projected on, so their neighbours' counts and shares take in part of that weight.", "These states are calculated without spin–orbit coupling, which would split Hf 5d and In 5p.", "The remaining notes are on the crystal's structure and ground state.", "r²SCAN puts the magnetic metals Cr, Fe and Co too low in energy beside many of their compounds, so one that has been made can seem unstable, most of all where that element is among its competing phases.", "r²SCAN can give a metal moments that are too large, or that the real one lacks, and can choose the wrong order."], "values": {"filled_shells": {"Hf 5d": {"electrons_per_atom": 3.2, "centre_eV": -2.14, "lower_mark_eV": -5.1, "upper_mark_eV": -0.5}, "Fe 3d": {"electrons_per_atom": 6.8, "centre_eV": -2.12, "lower_mark_eV": -3.4, "upper_mark_eV": -0.6}, "In 5s": {"electrons_per_atom": 1.0, "centre_eV": -6.38, "lower_mark_eV": -8.9, "upper_mark_eV": -2.7}, "In 5p": {"electrons_per_atom": 2.3, "centre_eV": -3.14, "lower_mark_eV": -6.9, "upper_mark_eV": -0.7}}, "states_at_the_fermi_level_per_eV_per_atom": 0.41, "mean_states_per_eV_per_atom_in_ranges_from_the_fermi_level": {"−1.5 to 0 eV": 0.83, "−0.3 to 0 eV": 0.66, "0 to 0.3 eV": 0.59, "0 to 1.5 eV": 0.51}, "shares_at_the_fermi_level_percent": {"Hf 5d": 39, "Fe 3d": 35, "In 5p": 16, "In 5s": 2, "the rest": 9}, "states_at_the_fermi_level_per_eV_per_atom_of_its_element": {"Hf 5d": 0.43, "Fe 3d": 0.57, "In 5s": 0.024, "In 5p": 0.17}}, "structure": {"cell": {"a": 7.265, "c": 3.322}, "sites": [["Hf", "3f", 0.4231, 0, 0], ["Fe", "2d", "1/3", "2/3", 0.5], ["In", "3g", 0.7641, 0, 0.5]], "relaxed_in": "r²SCAN", "starting_structure": "a calculated one from the Alexandria database"}, "ground_state": {"method": "r²SCAN", "program": "our DFT code", "energy_above_hull_meV_per_atom": 83, "magnetic_order": "ferromagnetic"}, "notes_on_the_results": {"notes": ["Within 1.5 eV of the Fermi level the density of states, per eV and atom and averaged over about 0.1 eV, is highest (1.12) at −1.00 eV. Within 1.5 eV of the Fermi level it is lowest (0.25) at +1.10 eV."]}, "run_times": {"this_property": ["Our DFT code, r²SCAN single point with density of states (8 atoms, 396 k-points, 2,420-point k-mesh for the density of states, spin-polarised): 82 s on 16 vCPUs (AMD EPYC)."]}}